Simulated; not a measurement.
{"formula": "C19H16O2", "space_group": "P2_1", "property": "Bader charges", "method": {"name": "r²SCAN+rVV10, with Bader's analysis of the density", "program": "our DFT code", "known_error": "In our tests on over 100 crystals, our DFT code's and VASP's mean charges of an element differed by 0.01 e in the median, and by about 0.3 e at most, in perchlorates, where our DFT code's match a calculation with all the electrons."}, "notes": ["Sites are numbered by element in the order of the structure's list, and are given only where an element's atoms differ by 0.05 e or more.", "A Bader charge is not an oxidation state: in a salt it's usually smaller, and in an alloy it also counts how the atoms share the space.", "Our own script averages the atoms' charges, and gives any maximum of the density on a bond between two like atoms of a non-metal or metalloid to those atoms.", "The remaining notes are on the crystal's structure and ground state.", "In a crystal of molecules, the gap in r²SCAN+rVV10 was typically 35 to 45% narrower than by G₀W₀ in our tests."], "structure": {"cell": {"a": 6.2, "b": 7.681, "c": 14.802, "beta": 100.18}, "sites": [["C", "2a", 0.0061, 0, 0.2047], ["C", "2a", 0.0368, 0.8336, 0.1609], ["C", "2a", 0.056, 0.8166, 0.7119], ["C", "2a", 0.0605, 0.131, 0.9526], ["C", "2a", 0.1412, 0.8431, 0.4711], ["C", "2a", 0.1472, 0.7709, 0.3854], ["C", "2a", 0.1552, 0.2554, 0.2884], ["C", "2a", 0.1629, 0.5786, 0.1032], ["C", "2a", 0.1861, 0.0986, 0.2461], ["C", "2a", 0.1867, 0.703, 0.1831], ["C", "2a", 0.2058, 0.5638, 0.7967], ["C", "2a", 0.2362, 0.7214, 0.7549], ["C", "2a", 0.2457, 0.021, 0.9343], ["C", "2a", 0.3274, 0.9218, 0.5206], ["C", "2a", 0.3424, 0.7705, 0.3506], ["C", "2a", 0.3599, 0.6857, 0.2616], ["C", "2a", 0.3687, 0.9247, -0.0021], ["C", "2a", 0.4701, 0.3463, 0.5984], ["C", "2a", 0.4791, 0.425, 0.5149], ["H", "2a", -0.0086, 0.8374, 0.4993], ["H", "2a", 0.0009, 0.7134, 0.3454], ["H", "2a", 0.059, 0.1436, 0.0259], ["H", "2a", 0.0822, 0.9405, 0.6807], ["H", "2a", 0.1642, 0.4427, 0.1251], ["H", "2a", 0.2962, 0.3306, 0.3205], ["H", "2a", 0.2756, 0.0226, 0.8641], ["H", "2a", 0.2945, 0.5951, 0.0636], ["H", "2a", 0.3241, 0.9812, 0.5868], ["H", "2a", 0.3443, 0.4881, 0.8306], ["H", "2a", 0.3502, 0.0517, 0.245], ["H", "2a", 0.3414, 0.9237, 0.0684], ["H", "2a", 0.3202, 0.347, 0.6266], ["H", "2a", 0.3359, 0.4903, 0.4774], ["H", "2a", 0.3991, 0.7739, 0.7569], ["H", "2a", 0.4992, 0.8426, 0.9823], ["O", "2a", 0.0977, 0.309, 0.9198], ["O", "2a", 0.4764, 0.0955, 0.7431]], "relaxed_in": "r²SCAN+rVV10", "starting_structure": "a measured one from the Crystallography Open Database"}, "values": {"mean_charges_e": {"C": 0.07, "H": 0.06, "O": -1.14}, "charges_of_unlike_sites_e": {"C1": 0.0, "C2": 0.5, "C3": -0.03, "C4": 0.41, "C5": -0.03, "C6": -0.05, "C7": -0.03, "C8": 0.02, "C9": -0.03, "C10": -0.01, "C11": -0.03, "C12": -0.02, "C13": -0.07, "C14": -0.04, "C15": -0.05, "C16": 0.97, "C17": -0.08, "C18": -0.04, "C19": -0.03, "H1": 0.05, "H2": 0.05, "H3": 0.06, "H4": 0.06, "H5": 0.04, "H6": 0.06, "H7": 0.09, "H8": 0.05, "H9": 0.08, "H10": 0.06, "H11": 0.05, "H12": 0.03, "H13": 0.06, "H14": 0.05, "H15": 0.07, "H16": 0.06, "O1": -1.09, "O2": -1.19}, "mean_basin_volumes_Å3": {"C": 10.7, "H": 6.5, "O": 16.1}}, "ground_state": {"method": "r²SCAN+rVV10", "program": "our DFT code", "energy_above_hull_meV_per_atom": 213, "magnetic_order": "none"}, "run_times": {"this_property": ["Our DFT code, r²SCAN+rVV10 single point with Bader charges (74 atoms, 60 k-points): 54 s on 16 vCPUs (Intel Xeon)."]}}